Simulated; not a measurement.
{"reaction": "TiCp2Me2 + H2 → TiCp2HMe + CH4", "what": "Exchange of Me in bis(cyclopentadienyl)dimethyltitanium with H2, in the gas", "ligands": {"Cp": "cyclopentadienyl", "Me": "methyl"}, "about": "Each species is calculated as one uncharged molecule in vacuum, in its lowest form found, whatever its form in a real solid, liquid or vapour. Molecules are chosen to fill series, and some have never been made.", "series": ["Exchange of Me in TiCp2Me2 with a co-reactant, in the gas"], "method": {"program": "The DFT code, in Gaussian basis sets, with all electrons and scalar relativity (X2C).", "structures": "Shapes, conformers and spins were searched with the learned potential OrbMol-v2. The lowest few of each spin were then relaxed in PBE0-D3(BJ), which also gave the harmonic vibrations. That used x2c-TZVPPall on C and H, and the energies' basis on other atoms.", "energies": "Single points on those structures, each with a search for lower electronic states, in x2c-TZVPPall (quadruple zeta from K on) with added diffuse functions, and with no counterpoise correction. Open shells are unrestricted, and so is a singlet where that lowers it. Each species has the spin that is lowest in ωB97M-V, which is the main method. ωB97M(2) is a double hybrid.", "CCSD(T)": "On restricted Hartree–Fock orbitals, in x2c-TZVPPall, plus MP2's change on going to x2c-QZVPPall with added diffuse functions. Hf to Hg instead have cc-pwCVTZ-PP and cc-pwCVQZ-PP, with core potentials. The valence is correlated, with any shells just under it, and the rest is frozen. It isn't extrapolated to a complete basis.", "thermal_terms": "An ideal gas at 1 bar, of rigid rotors with PBE0-D3(BJ)'s unscaled harmonic vibrations. The entropy of modes under about 100 cm⁻¹ is damped by Grimme's formula. Only one conformer counts, so entropies and free energies of floppy molecules are rough. All the methods share these terms, and the spin–orbit shift.", "charges_and_bond_orders": "Intrinsic charges and spin populations come from the DFT code's own form of intrinsic atomic orbitals, and bond orders are Wiberg–Mayer indices in similar orbitals.", "spin_orbit_coupling": "Only degenerate radicals' first-order lowering is counted, from their PBE0 orbitals, or for a free atom from the DFT code's built-in PBE atom."}, "check_against_measurements": "This reaction counts as unchecked, as the check had too few cases like it. On 30 measured exchange enthalpies (nearly all the mean, per ligand, of replacing all of a centre's halides, methyls or hydrides with HF or water), ωB97M-V is off by a mean of 5 kJ/mol (11%), and passes the marks that were set beforehand.", "check_of_the_search": "Of 139 random reactions that were searched again, with 2.5 times the effort and other random starts, 0 of 263 species and 2 of 32 saddles came out over 4 kJ/mol lower. The largest fall in a barrier was 41 kJ/mol (13%). The reaction enthalpies moved by a mean of 0.1 kJ/mol (0.04%). That leaves out 1 whose repeat hadn't ended.", "products_less_reactants": {"enthalpy_at_298_K_kJ_per_mol": {"ωB97M-V": -48.9, "PBE0-D3(BJ)": -49.8, "r²SCAN-D4": -43.3, "ωB97M(2)": -46.4, "CCSD(T)": -44.0}, "agreement": "The 5 values agree on its sign. They span 6 kJ/mol, or 13% of ωB97M-V's.", "its_parts_kJ_per_mol": {"ωB97M-V electronic energy": -59.4, "spin–orbit shift": 0.0, "PBE0-D3(BJ) zero-point energy": 13.7, "heating to 298 K": -3.2}, "PBE0-D3(BJ)_entropy_at_298_K_J_per_mol_K": 34, "ωB97M-V_Gibbs_energy_at_1_bar_kJ_per_mol": {"298 K": -59, "500 K": -64, "700 K": -68}, "D3(BJ)_dispersion's_part_of_PBE0's_value_kJ_per_mol": 11.4}, "barrier": {"path": "One step, in the reactant's spin, in which one molecule of the co-reactant binds to the centre, and passes a hydrogen to the leaving ligand's donor atom. No other mechanism was searched, and one may be faster.", "search": "It's the lowest found in 32 tries with the learned potential OrbMol-v2, refined in ωB97M-V. Only the potential's own saddle, which lies close by, was followed downhill to both sides.", "check_against_measurements": "This kind of step is unchecked, as the check had no such case. A check on 9 measured activation energies (of β-hydride elimination from alkyls of B, Al and Ga, and of the decay of SiH4, Si2H6 and GeH4) missed its marks, as only 5 gave a saddle in PBE0. With ωB97M-V added for such saddles, 9 of the same cases give one, and ωB97M-V is off by a mean of 10 kJ/mol (6.3%), and most on Si2H6, whose saddle lies under its products. Its changes between like molecules are 83% off, and too few are clear for a verdict.", "notes": ["PBE0-D3(BJ) gave no saddle here that could be followed down to both sides, so for this barrier the structures and vibrations of the saddle and the reactants are ωB97M-V's."], "from_the_separate_reactants_to_the_saddle_without_tunnelling": {"enthalpy_at_298_K_kJ_per_mol": {"ωB97M-V": 100.0, "PBE0-D3(BJ)": 81.2, "r²SCAN-D4": 84.0, "ωB97M(2)": 85.8, "CCSD(T)": 86.1}, "agreement": "The 5 values agree on its sign. They span 19 kJ/mol, or 19% of ωB97M-V's.", "its_parts_kJ_per_mol": {"ωB97M-V electronic energy": 87.4, "spin–orbit shift": 0.0, "ωB97M-V zero-point energy": 22.1, "heating to 298 K": -9.4}, "ωB97M-V_entropy_at_298_K_J_per_mol_K": -130, "ωB97M-V_Gibbs_energy_at_1_bar_kJ_per_mol": {"298 K": 139, "500 K": 166, "700 K": 195}, "D3(BJ)_dispersion's_part_of_PBE0's_value_kJ_per_mol": -8.2}, "saddle_in_ωB97M-V_with_PBE0's_charges_and_orders": {"imaginary_wavenumber_cm⁻¹": 504, "breaking": [{"bond": "H–H", "length_Å": 0.853, "order": 0.55}, {"bond": "Ti–C", "length_Å": 2.377, "order": 0.55}], "forming": [{"bond": "C–H", "length_Å": 1.635, "order": 0.23}, {"bond": "Ti–H", "length_Å": 1.856, "order": 0.31}], "moving_hydrogen's_intrinsic_charge_e": 0.1, "centre's_intrinsic_charge_e": 1.09, "atoms_Å": "Ti 0.000 0.000 0.000; C 1.938 -1.399 0.385; C 0.979 -2.139 -0.342; C -0.143 -2.327 0.498; C 0.104 -1.667 1.711; C 1.392 -1.084 1.637; H 2.902 -1.086 0.020; H 1.100 -2.516 -1.344; H -1.041 -2.866 0.244; H -0.567 -1.609 2.549; H 1.859 -0.484 2.399; C -2.230 -0.347 -0.732; C -1.390 -0.799 -1.776; C -0.689 0.306 -2.280; C -1.094 1.453 -1.548; C -2.066 1.047 -0.618; H -2.887 -0.956 -0.134; H -1.290 -1.816 -2.115; H 0.025 0.289 -3.086; H -0.732 2.457 -1.694; H -2.580 1.684 0.078; C -0.886 0.895 1.830; H -0.198 0.816 2.672; H -1.121 1.951 1.701; H -1.809 0.374 2.099; C 1.222 1.964 0.546; H 0.480 2.756 0.491; H 1.490 1.808 1.587; H 2.120 2.327 0.034; H 1.359 0.261 -1.236; H 1.428 0.906 -0.683"}}, "rates": {"method": "Transition-state theory for this one path, with no tunnelling or recrossing, for a free precursor molecule in 100 Pa of the co-reactant. It's capped where the step or its reverse would outrun the collisions of hard spheres 5 Å across. It's the forward rate alone, in the high-pressure limit, so a small molecule at a reactor's pressure can be far slower, and a surface far faster. The rates aren't checked against measurements, and an error of 10 kJ/mol changes one 8-fold at 300 °C. The methods share their entropies, whose error can be tenfold too, and isn't in the spread.", "200 °C": {"log10_of_the_rate_per_s": {"ωB97M-V": -8.0, "PBE0-D3(BJ)": -5.9, "r²SCAN-D4": -6.2, "ωB97M(2)": -6.4, "CCSD(T)": -6.4}, "spread_across_methods_in_powers_of_ten": 2.1, "in_ωB97M-V": {"set_by": "the saddle", "ΔH_kJ_per_mol": 96, "log10_of_the_prefactor_of_exp(−ΔH/RT)_per_s": 2.6}}, "300 °C": {"log10_of_the_rate_per_s": {"ωB97M-V": -6.0, "PBE0-D3(BJ)": -4.3, "r²SCAN-D4": -4.6, "ωB97M(2)": -4.7, "CCSD(T)": -4.8}, "spread_across_methods_in_powers_of_ten": 1.7, "in_ωB97M-V": {"set_by": "the saddle", "ΔH_kJ_per_mol": 94, "log10_of_the_prefactor_of_exp(−ΔH/RT)_per_s": 2.6}}, "400 °C": {"log10_of_the_rate_per_s": {"ωB97M-V": -4.7, "PBE0-D3(BJ)": -3.2, "r²SCAN-D4": -3.4, "ωB97M(2)": -3.6, "CCSD(T)": -3.6}, "spread_across_methods_in_powers_of_ten": 1.5, "in_ωB97M-V": {"set_by": "the saddle", "ΔH_kJ_per_mol": 93, "log10_of_the_prefactor_of_exp(−ΔH/RT)_per_s": 2.5}}}, "species": [{"species": "TiCp2Me2", "name": "bis(cyclopentadienyl)dimethyltitanium", "formula": "C12H16Ti", "spin": "singlet", "starts_relaxed": {"by the learned potential": 32, "by DFT, until clearly higher": 1}, "in_PBE0-D3(BJ)": {"bonds_to_the_centre": [{"ligand": "Cp", "count": 2, "binds": "by 5 of its 5 possible donor atoms", "distances_Å": {"Ti–C": [2.365, 2.377, 2.396, 2.401, 2.41]}, "sum_of_those_bonds'_orders": 1.2, "ligand's_intrinsic_charge_e": -0.28}, {"ligand": "Me", "count": 2, "distances_Å": {"Ti–C": 2.148}, "bond_order": 0.8, "relaxed_force_constant_N_per_m": 155, "ligand's_intrinsic_charge_e": -0.35}], "angles_degrees": {"C–Ti–C": [92], "C–Ti–Cp": [105, 106], "Cp–Ti–Cp": [135]}, "centre's_charge_e": {"intrinsic": 1.25, "Bader": 1.82}, "dipole_moment_D": 1.71, "highest_filled_level_eV": -6.64, "orbital_gap_eV": 5.25, "zero_point_energy_kJ_per_mol": 635.1, "entropy_at_298_K_J_per_mol_K": 463, "strongest_harmonic_infrared_bands_[cm⁻¹,km/mol]": [[836, 298], [1048, 38], [3027, 48], [3111, 31], [3129, 55]], "atoms_Å": "Ti 0.000 0.000 0.000; C 2.167 -1.033 0.050; C 1.310 -1.856 -0.700; C 0.302 -2.339 0.166; C 0.554 -1.825 1.451; C 1.698 -1.013 1.378; H 3.016 -0.487 -0.329; H 1.402 -2.078 -1.750; H -0.505 -3.001 -0.103; H -0.042 -2.000 2.331; H 2.116 -0.437 2.187; C -2.225 0.127 -0.894; C -1.474 -0.725 -1.720; C -0.451 0.043 -2.321; C -0.589 1.371 -1.875; C -1.677 1.420 -0.989; H -3.057 -0.163 -0.271; H -1.644 -1.779 -1.867; H 0.293 -0.317 -3.014; H 0.046 2.199 -2.144; H -2.006 2.288 -0.441; C -1.099 0.434 1.794; H -0.414 0.478 2.644; H -1.600 1.400 1.703; H -1.861 -0.319 2.014; C 1.241 1.737 0.239; H 0.617 2.633 0.272; H 1.805 1.672 1.171; H 1.959 1.858 -0.578"}}, {"species": "H2", "name": "hydrogen", "formula": "H2", "smiles": "[H][H]", "spin": "singlet"}, {"species": "TiCp2HMe", "name": "bis(cyclopentadienyl)hydrido(methyl)titanium", "formula": "C11H14Ti", "spin": "singlet", "starts_relaxed": {"by the learned potential": 32, "by DFT, until clearly higher": 1}, "in_PBE0-D3(BJ)": {"bonds_to_the_centre": [{"ligand": "Cp", "count": 1, "binds": "by 5 of its 5 possible donor atoms", "distances_Å": {"Ti–C": [2.34, 2.361, 2.378, 2.383, 2.389]}, "sum_of_those_bonds'_orders": 1.21, "ligand's_intrinsic_charge_e": -0.27}, {"ligand": "Cp", "count": 1, "binds": "by 5 of its 5 possible donor atoms", "distances_Å": {"Ti–C": [2.34, 2.343, 2.373, 2.382, 2.392]}, "sum_of_those_bonds'_orders": 1.23, "ligand's_intrinsic_charge_e": -0.27}, {"ligand": "H", "count": 1, "distances_Å": {"Ti–H": 1.69}, "bond_order": 0.79, "relaxed_force_constant_N_per_m": 164, "ligand's_intrinsic_charge_e": -0.23}, {"ligand": "Me", "count": 1, "distances_Å": {"Ti–C": 2.14}, "bond_order": 0.79, "relaxed_force_constant_N_per_m": 157, "ligand's_intrinsic_charge_e": -0.37}], "angles_degrees": {"C–Ti–Cp": [107, 108], "C–Ti–H": [93], "Cp–Ti–Cp": [137], "Cp–Ti–H": [101]}, "centre's_charge_e": {"intrinsic": 1.14, "Bader": 1.77}, "dipole_moment_D": 1.81, "highest_filled_level_eV": -6.81, "orbital_gap_eV": 5.3, "zero_point_energy_kJ_per_mol": 557.7, "entropy_at_298_K_J_per_mol_K": 441, "strongest_harmonic_infrared_bands_[cm⁻¹,km/mol]": [[523, 46], [804, 52], [833, 123], [840, 90], [1704, 140]], "atoms_Å": "Ti 0.000 0.000 0.000; C -2.137 0.360 1.007; C -2.308 0.450 -0.382; C -1.543 1.540 -0.850; C -0.935 2.151 0.271; C -1.288 1.414 1.412; H -2.547 -0.401 1.652; H -2.891 -0.220 -0.994; H -1.464 1.869 -1.874; H -0.289 3.012 0.246; H -0.948 1.596 2.419; C -0.174 -1.199 -2.005; C 1.203 -0.988 -1.803; C 1.582 -1.677 -0.638; C 0.447 -2.328 -0.117; C -0.641 -2.033 -0.963; H -0.764 -0.802 -2.816; H 1.847 -0.367 -2.406; H 2.561 -1.668 -0.188; H 0.417 -2.938 0.769; H -1.652 -2.383 -0.835; H 0.239 -0.596 1.564; C 1.735 1.250 0.077; H 1.706 1.905 0.951; H 1.762 1.891 -0.814; H 2.665 0.680 0.100"}}, {"species": "CH4", "name": "methane", "formula": "CH4", "smiles": "C", "spin": "singlet"}], "run_times": ["search over shapes, conformers and spins, with the learned potential OrbMol-v2, 4 runs (2 to 29 atoms): 10 to 211 s each on 4 vCPUs (AMD EPYC).", "PBE0-D3(BJ) relaxations and vibrations, in the DFT code, 2 runs (26 to 29 atoms): 130 to 132 s each on 16 vCPUs (AMD EPYC).", "single points in four functionals, with PBE0's charges and bond orders, in the DFT code, 4 runs (26 to 31 atoms): 143 to 199 s each on 16 vCPUs (AMD EPYC).", "PBE0-D3(BJ) relaxations and vibrations, in the DFT code, 2 runs (2 to 5 atoms): 3 to 7 s each on 4 vCPUs (AMD EPYC).", "single points in four functionals, with PBE0's charges and bond orders, in the DFT code, 3 runs (2 to 5 atoms): 7 to 14 s each on 4 vCPUs (AMD EPYC).", "CCSD(T) in a triple-zeta basis, and MP2 in a quadruple-zeta one, in the DFT code, 4 runs (26 to 31 atoms): 36 to 74 s each on one H200.", "CCSD(T) in a triple-zeta basis, and MP2 in a quadruple-zeta one, in the DFT code, 3 runs (2 to 5 atoms): 3 to 5 s each on 4 vCPUs (AMD EPYC).", "search for the saddle point, with the learned potential OrbMol-v2 (31 atoms): 1,188 s on 4 vCPUs (AMD EPYC).", "PBE0-D3(BJ) saddle search and vibrations, in the DFT code (31 atoms): 267 s on 16 vCPUs (AMD EPYC).", "ωB97M-V saddle search, relaxations and vibrations, in the DFT code (31 atoms): 255 s on 32 vCPUs (AMD EPYC)."]}